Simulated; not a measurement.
{"formula": "Sr3Sc2MoO9", "space_group": "C2/m", "property": "large polarons", "method": {"name": "r²SCAN, by Fröhlich's model and Feynman's solution of it, from the band masses, the Born charges and the vibrations at Γ", "program": "dft", "known_error": "In our tests on six simple semiconductors and halides, the electrons' coupling lay within 20% of the value that follows from measurements in five (listed by Devreese, arXiv:cond-mat/0004497) and was half of it in CuCl (whose measured phonon we took from memory), and holes, edges of d or f bands and compounds of Pb, Bi or Po weren't tested."}, "notes": ["Masses are in electron masses, at the polar phonons' energy from each band edge, and α is the Fröhlich coupling. The model leaves out short-range forces, which can trap a carrier whatever its α.", "Here k is in the reciprocal vectors of the cell that is given.", "The remaining notes are on the crystal's structure and ground state.", "The gap in r²SCAN is typically 20 to 30% too narrow, by our tests."], "caution": "Some of these results are doubtful; see the notes after them.", "structure": {"cell": {"a": 17.886, "b": 8.141, "c": 5.652, "beta": 108.36}, "sites": [["Sr", "4g", 0, 0.2378, 0], ["Sr", "8j", 0.1607, 0.243, 0.6675], ["Sc", "2c", 0, 0, 0.5], ["Sc", "2d", 0, 0.5, 0.5], ["Sc", "4i", 0.1664, 0, 0.1705], ["Mo", "4i", 0.3331, 0, 0.829], ["O", "4h", 0, 0.2542, 0.5], ["O", "4i", 0.0721, 0, 0.8703], ["O", "4i", 0.1033, 0, 0.4004], ["O", "4i", 0.2409, 0, 0.9312], ["O", "4i", 0.2743, 0, 0.484], ["O", "4i", 0.3978, 0, 0.1746], ["O", "4i", 0.4278, 0, 0.7395], ["O", "8j", 0.1705, 0.2631, 0.1709]], "relaxed_in": "r²SCAN", "starting_structure": "a guess, made by putting other elements into another crystal's structure, and relaxing or resizing it with learned potentials"}, "values": {"electron_frohlich_coupling": null, "electron_polaron_binding_meV": null, "electron_polaron_mass_m_e": null, "hole_frohlich_coupling": null, "hole_polaron_binding_meV": null, "hole_polaron_mass_m_e": null, "mean_longitudinal_polar_phonon_meV": null}, "ground_state": {"method": "r²SCAN", "program": "dft", "energy_above_hull_meV_per_atom": 0, "magnetic_order": "none"}, "notes_on_the_results": {"notes": ["A vibration at Γ is imaginary, at 49i cm⁻¹, so the crystal would distort. That vibration's kinetic energy is 85% O and 15% Sr.", "ε∞ is 4.79. What follows is for the undistorted crystal, and leaves out any vibration that stays imaginary with the long wave's own field. By the others, 1/ε∞ − 1/ε₀, as a mean over directions, is 0.185. The longitudinal polar modes that screen most lie between 45 and 94 meV. Of all this, only ε∞ counts as a value.", "Electrons, at a point near k = (1, 0.28, 0): the conductivity mass is 1.2, and α uses ⟨√m⟩² = 2.2. Summed over the polar modes, α is 3.83, and with a mean phonon of 72 meV the length √(ħ/2mω) is 4.9 Å. The polaron is bound by 290 meV, and its mass is 4.9. With the band's anisotropy, the coupling is taken to add to the polaron's mass as α = 5.07 would in a round band. By direction and band, the masses run from about 0.69 to 11 or more, so one mass stands for them only roughly. So heavy a carrier, with so short a length, may really be a small polaron, which this model doesn't describe. None of these numbers for the electrons counts as a value, since the crystal would distort, and since in r²SCAN another valley at the zone-boundary point k = (0, 0, 0.5), or a flat stretch of the band, lies within 0.05 eV of their edge, and the model leaves that out.", "Holes, at the zone-boundary point k = (1, 0, 0): the conductivity mass is 3.4, and α uses ⟨√m⟩² = 5.9, over 2 bands. Summed over the polar modes, α is 6.32, and with a mean phonon of 71 meV the length √(ħ/2mω) is 3.0 Å. The polaron is bound by 510 meV, and its mass is 340. With the band's anisotropy, the coupling is taken to add to the polaron's mass as α = 9.77 would in a round band. The bands' mixing, which is left out, would make the polaron heavier. By direction and band, the masses run from about 0.97 to 36 or more, so one mass stands for them only roughly. The polaron's binding and mass are unsure, since so strongly coupled a carrier may well trap itself and hop, which a large polaron's model doesn't describe. None of these numbers for the holes counts as a value, since the crystal would distort."]}, "run_times": {"this_property": ["r²SCAN DFPT Γ-point phonons, permittivity and Born charges with their ground state (30 atoms, 48 k-points, further k-points of its own for the field's response): 94 s on 16 vCPUs (AMD EPYC).", "r²SCAN single point with band energies, 4 runs (30 atoms, 24 k-points): from 7 s (bands at 16 k-points) to 33 s (bands at 197 k-points) on 16 vCPUs (AMD EPYC), summing to 67 s.", "r²SCAN single point with band energies (30 atoms, 24 k-points, bands at 1 k-point): 24 s on 4 vCPUs (Intel Xeon).", "Together these used 45 vCPU-minutes."]}}